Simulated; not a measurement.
{"formula": "Ba2CmWO6", "space_group": "C2/m", "property": "effective masses", "method": {"name": "r²SCAN+U without spin–orbit coupling or phonons, as the bare bands' conductivity masses, averaged over each edge's carriers at 300 K", "program": "The DFT code and BoltzTraP2 26.3.1", "known_error": "We have no test on magnets or on f bands, whose masses depend strongly on the functional and the U."}, "notes": ["A carrier's mass is the harmonic mean over directions.", "The distance to the next band is the least at one k-point, among the states within 0.1 eV of the edge.", "The moments are held in their order, which a real crystal may have lost at 300 K. Another order, even of nearly the same energy, can halve or double a heavy mass.", "Values are capped at 50 mₑ. A heavier mass is only rough, and the interpolation's noise can make it far too light.", "These masses can depend strongly on the U, and with the same U two codes differed by a quarter in one of our tests. Real carriers in such a crystal may hop as small polarons, which are left out.", "In reality an actinide's 5f bands are much changed by spin–orbit coupling and by correlation, which are left out, so the figures for any edge that is made of them are only a rough guide.", "The remaining notes are on the crystal's structure and ground state.", "Nearly all the compounds of Cm from which the hull is built are copies of like elements' compounds, so a missing competing phase is likelier than usual.", "The gap in r²SCAN+U may be too narrow, but a U on Mo or W can also open a gap in a crystal that is really a metal.", "The magnetic orders were compared without spin–orbit coupling, which is strong on W, and can change which is lowest.", "r²SCAN+U can choose the wrong magnetic order, or give one to a crystal that really has none.", "With a U, an order of the d orbitals can distort a crystal far more than it really does."], "caution": "The crystal's structure or ground state is in some doubt; see the notes after the results.", "structure": {"cell": {"a": 10.347, "b": 6.067, "c": 6.099, "beta": 125.71}, "sites": [["Ba", "4i", 0.2486, 0, 0.7424], ["Cm", "2a", 0, 0, 0], ["W", "2d", 0, 0.5, 0.5], ["O", "4i", 0.2751, 0, 0.2201], ["O", "8j", 0.03, 0.2651, 0.2977]], "relaxed_in": "r²SCAN+U (U = 3 eV on W)", "starting_structure": "a guess, made by putting other elements into another crystal's structure, with its cell estimated from like compounds, by learned potentials and a fit to DFT's volumes"}, "values": {"electron_mass_mₑ": 1.0, "electron_masses_by_direction_mₑ": {"at 4° from the normal to the bc plane": 0.57, "at 4° from c": 1.6, "along b": 1.7}, "electron_density_of_states_mass_mₑ": 1.5, "effective_density_of_conduction_states_at_300_K_per_cm3": 4.4e+19, "distance_to_the_next_conduction_band_of_its_spin_eV": 0.04, "hole_mass_mₑ": 1.8, "hole_masses_by_direction_mₑ": {"along b": 1.1, "along c": 1.3, "normal to the bc plane": "over 50"}, "hole_density_of_states_mass_mₑ": 2.9, "effective_density_of_valence_states_at_300_K_per_cm3": 1.2e+20, "distance_to_the_next_valence_band_of_its_spin_eV": 1.41}, "ground_state": {"method": "r²SCAN+U", "program": "dft", "energy_above_hull_meV_per_atom": 10, "magnetic_order": "antiferromagnetic"}, "notes_on_the_results": {"notes": ["Holes: 1.09 mₑ along b, 1.27 along c and 210 normal to the bc plane, with a harmonic mean of 1.76. Their density-of-states mass, with all bands and valleys, is 2.88 mₑ. At the edge's own wavevector, the next band of its spin lies 1.56 eV lower. Among the states within 0.1 eV of the edge, that vertical distance falls to about 1.41 eV.", "The magnetic cell is twice as large as the crystal's primitive cell. That folds the bands, so the next band can be the same one, brought from another wavevector.", "The remaining notes are on the crystal's structure and ground state.", "The crystal's relaxation began in space group Fm-3m with 10 atoms in the primitive cell, and didn't keep that symmetry.", "The lowest calculated mixture of competing phases rests on the fitted energy of W, with which that metal's compounds are usually off by 0.1 eV for each of its atoms, and seldom by over 0.3. Alloys and other metal-rich compounds of W are left out in r²SCAN+U, and one of them might lower the mixture."]}, "run_times": {"this_property": ["r²SCAN+U single point with band energies, 5 runs (20 atoms, 126 k-points, spin-polarised): from 1.9 min (bands at 320 k-points) to 3.4 min (bands at 269 k-points) on 16 vCPUs (Intel Xeon), summing to 12 min.", "BoltzTraP2, band interpolation and Boltzmann transport (20 atoms, 6 bands, 586 irreducible k-points): 4 s on 4 vCPUs (AMD EPYC).", "Together these used 3.3 vCPU-hours."]}}